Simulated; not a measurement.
{"formula": "Sc2O3", "space_group": "Ia-3", "property": "relaxed structure and ground state", "method": {"name": "PBE0", "program": "dft", "in_general": "The crystal is relaxed with density functional theory in a plane-wave PAW code, using PBE0, a hybrid functional with a quarter of exact exchange, with spin. DFT starts from a learned potential's guess (PET-MAD or PET-OMat) where that lies near the starting structure, and from the starting structure too where the guess goes far. A few collinear magnetic orders are tried wherever a moment survives, and the relaxation keeps the starting symmetry unless such an order lowers it. All this is at 0 K, for perfectly ordered crystals, without zero-point energy, spin–orbit coupling, a Hubbard U or long-range dispersion forces. Here r²SCAN relaxes each crystal first and searches its magnetic orders. PBE0 then relaxes it again on a coarser k-mesh, and its energy is corrected to the usual mesh by the change that r²SCAN shows between the two. In HSE06, where we tested it, that leaves an error of about 2 meV per atom in an insulator, and up to 20 in a metal. Where both functionals give a crystal no moments and a gap of over 0.15 eV, and r²SCAN shows that the coarser mesh displaces its structure, that is corrected in the same way."}, "values": {"volume_Å3_per_atom": 11.85, "density_g_per_cm3": 3.87, "formation_energy_eV_per_atom": -3.751, "band_gap_eV": 6.47, "least_direct_gap_eV": 6.47, "magnetic_order": "none"}, "structure": {"cell": {"a": 9.823}, "sites": [["Sc", "8a", 0, 0, 0], ["Sc", "24d", 0.2858, 0, 0.25], ["O", "48e", 0.0957, 0.1413, 0.6313]], "relaxed_in": "PBE0", "starting_structure": "a measured one from the Crystallography Open Database", "before_relaxation": {"space_group": "Ia-3", "cell": {"a": 9.835}, "sites": [["Sc", "8a", 0, 0, 0], ["Sc", "24d", 0.2849, 0, 0.25], ["O", "48e", 0.0954, 0.1412, 0.6313]]}}, "measured": ["Measured at an unlisted temperature: a = 9.835 Å (Crystal Growth & Design, 2010; COD 4501808). The relaxed volume is 0.4% smaller. In the measured cell, the relaxed fractional coordinates put every atom within 0.01 Å of its measured place."], "notes_on_the_results": {"notes": ["Relaxed Sc₂O₃: space group Ia-3, 40 atoms in the primitive cell, 11.85 Å³ per atom, 3.87 g/cm³", "Neighbours: Sc1 has 6 O at 2.11 Å [ScO₆ octahedron, angles 81 to 99°]. Sc2 has 6 O (2 at 2.08, 2 at 2.12 and 2 at 2.15 Å). O has 4 Sc at 2.08 to 2.15 Å. The shortest Sc–Sc distance is 3.23 Å.", "Formation energy: −3.751 eV per atom, from hcp Sc (space group P6_3/mmc, ferromagnetic in the lowest state that our search found in PBE0, unlike the real metal) and O₂ molecules.", "Magnetism: no moments.", "r²SCAN had relaxed the crystal to 11.89 Å³ per atom.", "Band gap (PBE0): 6.47 eV, direct, at Γ. On this structure r²SCAN's gap is 4.46 eV, and direct."]}, "run_times": {"this_calculation": ["The learned potential PET-MAD, first guess at the structure, which DFT may not use (40 atoms): 12 s on 4 vCPUs (AMD EPYC).", "r²SCAN single point, 2 runs (40 atoms): 5 s (2×2×2 k-mesh) and 25 s (3×3×3 k-mesh, spin-polarised) on 4 vCPUs (AMD EPYC).", "r²SCAN single point, 2 runs (40 atoms, 5×5×5 k-mesh): 6 to 10 s each on 16 vCPUs (AMD EPYC).", "r²SCAN relaxation (40 atoms, 3×3×3 k-mesh, 4 steps): 12 s on 16 vCPUs (AMD EPYC).", "PBE0 relaxation (40 atoms, 2×2×2 k-mesh, 4 steps): 1.9 min on 16 vCPUs (AMD EPYC).", "r²SCAN single point with band energies (40 atoms, 3×3×3 k-mesh, bands at 25 k-points): 9 s on 16 vCPUs (AMD EPYC).", "r²SCAN single point with band energies (40 atoms, 3×3×3 k-mesh, bands at 2 k-points): 9 s on 4 vCPUs (AMD EPYC).", "PBE0 single point with band energies (40 atoms, 3×3×3 k-mesh, bands at 1 k-point): 77 s on 16 vCPUs (AMD EPYC).", "Together these used 64 vCPU-minutes."]}}